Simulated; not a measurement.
{"property": "migration barrier, by several methods", "host": "SiC", "host_structure": "3C", "defect": "interstitial Sb", "charge": 3, "unpaired_electrons": 0, "definition": "The highest point of the lowest path that was found on which the guest can travel without end in at least one direction, counted from the defect's lowest form (a form is a relaxed local minimum), at a fixed charge and spin. As for diffusion in equilibrium, the path needn't pass through that form, though a guest that starts there has to get out of it first. The guest may take a host atom's site while that atom stays beside it (within 3.3 Å for the lowest form, unless the path has a lower one, and about 4.7 Å on the way, or 0.3 Å more in the larger cell). It leaves out the energy to form the defect, and any trapping at others. That path is r²SCAN's, for travel in all three dimensions. A rough first look in r²SCAN tried the charges +3, +1, 0 and −1, and set aside 0, for which it had no lowest form that held its carriers. This one was taken as the lowest of the rest over part of the gap. It needn't be the stable one at a given Fermi level.", "in_every_method": "The structures are r²SCAN's, in fixed supercells on the host's r²SCAN lattice, and the other methods' values are at those. A method shares the doubts of those that it builds on. There is no zero-point, thermal or spin–orbit term, and the two functionals have no added dispersion term. The values are for supercells with no spin polarisation, and a state with opposite moments on two parts of the defect can be lower. A charged cell has a uniform background, and no correction, which would nearly cancel in a barrier.", "check_against_measurements": "Only the two functionals were set against measurements of anything like this defect. The search can miss a lower form or path, which no later method would mend, and a measured barrier can include trapping or be along a harder direction.", "methods": [{"method": "r²SCAN", "program": "dft", "how": "Plane-wave PAW DFT, on the host's r²SCAN lattice, with the supercell fixed and all atoms free. Forms were relaxed from many starts and joined by climbing-image elastic bands, in r²SCAN at 420 eV, in 128 sites with one mean-value k-point. The search then went on from its low forms and hops in 250 sites with one mean-value k-point. In all it took 176 relaxations and 124 bands in r²SCAN. r²SCAN's barrier is from single points on the deciding structures, at 520 eV with 2×2×2 k-points. Those runs were made earlier, and aren't among the times below.", "known_error": "It missed 10 loosely measured barriers of interstitials, most in nitrides, by 0.43 eV on average (at worst 1.15 too low).", "doubts": ["Some of these results are doubtful; see the notes after them."], "barrier_eV": 3.45, "notes_on_the_results": {"doubts": ["r²SCAN's barrier changed by -0.59 eV from the smaller supercell to the larger, so it may not be converged in the cell's size.", "In r²SCAN a form with the displaced host atom further from the guest, or the host further rearranged, lies up to 0.5 eV below the lowest compact form. It isn't the zero here, so the barrier may be too low by that much, or the defect may break up before it travels."]}}, {"method": "HSE06", "program": "dft", "how": "r²SCAN's value, plus the change from r²SCAN to HSE06 in self-consistent single points, in 128 sites at 520 eV with one mean-value k-point.", "known_error": "With its own structures it did about as well as r²SCAN on those.", "barrier_eV": 3.59}, {"method": "RPA+ on r²SCAN's orbitals", "program": "dft", "how": "r²SCAN's value, plus the change from r²SCAN to exact exchange with random-phase correlation and a local short-range correction, evaluated once on r²SCAN's orbitals. That is for the whole cell of 128 sites at 500 eV, without the cores' correlation, at the one k-point (½, ½, 0).", "known_error": "It wasn't checked on this sort of defect, and was no nearer than r²SCAN to other guests' measured barriers. Another k-point moved its change by up to 0.24 eV in a test with a small gap, and by 0.03 or less in four others.", "barrier_eV": 3.4, "each_run_with_its_scf": ["27.1 minutes on 32 vCPUs, with 24 GiB", "23.1 minutes on 32 vCPUs, with 24 GiB"]}, {"method": "RPA+ on HSE06's orbitals", "program": "dft", "how": "HSE06's value, plus the change from HSE06 to exact exchange with random-phase correlation and a local short-range correction, evaluated once on HSE06's orbitals. That is for the whole cell of 128 sites at 500 eV, without the cores' correlation, at the one k-point (½, ½, 0).", "known_error": "It wasn't checked on this sort of defect, and was no nearer than r²SCAN to other guests' measured barriers. Other k-points moved its change by up to 0.05 eV in five hops in Si and Ge.", "barrier_eV": 3.41, "each_run_with_its_scf": ["28.1 minutes on 32 vCPUs, with 38 GiB", "29.7 minutes on 32 vCPUs, with 38 GiB"]}, {"method": "CCSD(T) embedded in RPA+", "program": "dft", "how": "The value in RPA+ on HSE06's orbitals, plus the change when coupled cluster with singles, doubles and perturbative triples replaces it for 60 electrons on and around 1 Sb, 6 C and 10 Si, in the same cell and at the same k-point. It keeps about 8 to 11 virtual natural orbitals for each occupied one, with an MP2 correction for more. The rest of the crystal stays in RPA+.", "known_error": "It wasn't checked on this sort of defect, and was no nearer than r²SCAN to other guests' measured barriers. A larger region or more virtual orbitals moved it by up to 0.03 eV in five simple closed-shell hops.", "doubts": ["Some of these results are doubtful; see the notes after them."], "barrier_eV": 3.55, "each_run_with_its_scf_and_rpa": ["113.9 minutes on 32 vCPUs, with 42 GiB", "72.5 minutes on 32 vCPUs, with 42 GiB"], "notes_on_the_results": {"doubts": ["The region's orbitals weren't clearly set apart from the rest in both structures, so the two regions may not be alike."]}}], "warnings_in_those_runs": {"correlation_precision": "With these settings, the correlated method runs partly below double precision."}, "structures": {"about": "r²SCAN's places in the smaller cell, in Å, of the atoms near the change, at the minimum and then at the saddle, where like atoms are paired by nearness. The saddle needn't lie beside the minimum, so the arrows needn't show a single hop, and an atom's periodic image may be nearer to the guest than the place that is shown. A star marks CCSD(T)'s region.", "unit_cell_ang": [[4.356, 0.0, 0.0], [0.0, 4.356, 0.0], [0.0, 0.0, 4.356]], "supercell_ang": [[0.0, 8.713, 8.713], [8.713, 0.0, 8.713], [8.713, 8.713, 0.0]], "atoms": ["Sb* 0.00 0.00 0.00 → -0.68 -0.56 0.41", "C* -0.92 -0.79 1.60 → -0.78 -0.66 2.30", "Si* 0.34 2.59 0.34 → 0.91 1.03 -0.10", "Si* 0.32 -1.78 2.55 → 0.43 -1.86 2.75", "Si* -1.91 0.44 2.56 → -1.98 0.56 2.75", "C* 1.45 1.70 1.45 → 1.51 1.63 1.47", "C* -0.82 1.80 -0.82 → -0.77 1.62 -0.85", "C* 1.39 3.68 -0.73 → 1.42 3.70 -0.76", "C* -0.74 3.68 1.39 → -0.76 3.71 1.41", "Si* -1.93 -1.81 0.32 → -2.30 -2.17 -0.01", "C* 1.60 -0.79 -0.93 → 1.50 -0.64 -0.85", "Si* 0.34 2.65 2.71 → 0.32 2.66 2.52", "Si* 2.72 2.65 0.34 → 2.60 2.72 0.34", "Si* 0.32 4.98 0.32 → 0.32 4.81 0.32", "Si* 0.33 2.68 -2.06 → 0.33 2.70 -1.95", "Si* -2.07 2.68 0.33 → -1.86 2.65 0.33", "Si* 2.56 0.44 -1.90 → 2.57 0.46 -1.95", "C -0.78 -2.84 3.60 → -0.79 -2.91 3.66", "C -2.97 -0.65 3.61 → -3.03 -0.67 3.66", "C 1.40 -0.64 3.58 → 1.48 -0.63 3.65", "C -0.78 1.52 3.62 → -0.75 1.61 3.65", "Si 0.32 -1.81 -1.93 → 0.33 -1.76 -1.94", "C -0.77 -2.84 -0.77 → -0.78 -2.92 -0.84", "C -2.99 -0.67 -0.76 → -3.04 -0.66 -0.84", "Si -1.89 0.35 -1.88 → -1.89 0.45 -1.94", "C 3.61 1.52 -0.78 → 3.58 1.54 -0.76", "Si -1.86 -1.74 4.68 → -1.87 -1.75 4.71", "Si 0.32 0.43 4.70 → 0.33 0.45 4.71", "C -2.98 -2.86 1.43 → -3.02 -2.90 1.46", "C 1.42 1.52 -2.97 → 1.42 1.54 -2.97", "C 1.40 -2.82 1.40 → 1.37 -2.79 1.41", "C -2.97 1.52 1.42 → -2.91 1.49 1.41", "Si 2.55 -1.78 0.32 → 2.53 -1.73 0.33", "Si 2.50 0.43 2.50 → 2.54 0.44 2.52", "C -0.76 -0.66 -2.99 → -0.77 -0.65 -2.96"]}, "run_times": ["r²SCAN single point, in the DFT code, 2 runs (129 atoms): 11 to 13 s each on 16 vCPUs (AMD EPYC).", "HSE06 single point, in the DFT code, 2 runs (129 atoms): 52 to 56 s each on 16 vCPUs (AMD EPYC).", "RPA+ single point on r²SCAN's orbitals, in the DFT code, 2 runs (129 atoms): 1,387 to 1,628 s each on 32 vCPUs (AMD EPYC).", "RPA+ single point on HSE06's orbitals, in the DFT code, 2 runs (129 atoms): 1,688 to 1,784 s each on 32 vCPUs (AMD EPYC).", "CCSD(T) within RPA+ single point on HSE06's orbitals, in the DFT code, 2 runs (129 atoms): 4,351 to 6,834 s each on 32 vCPUs (AMD EPYC)."]}